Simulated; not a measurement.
{"formula": "MgGeF6", "space_group": "R-3", "property": "Seebeck coefficient against doping and temperature", "of": {"carriers": "electrons"}, "method": {"name": "Boltzmann equation at a constant relaxation time, on r²SCAN's bands with spin–orbit coupling", "program": "The DFT code and BoltzTraP2 26.3.1", "known_error": "In our only tests with gaps over 1 eV in r²SCAN, on three oxides and TiCoSb, whose gaps reach 2.2 eV, it fell short of all 14 measured coefficients, typically by a third."}, "notes": ["BoltzTraP2 interpolated the bands from 104 k-points that symmetry leaves distinct, and misses further points near the edges by about 1 meV.", "Each mass is that of one parabolic band with as many electrons and the same conductivity or Seebeck coefficient.", "The values without an axis are for grains of all orientations side by side.", "While one sign of carrier conducts, the coefficient depends on how the relaxation time changes with energy, and not on its length. The second set of values has scattering in proportion to the density of states, which in doped crystals missed measurements by more, nearly always falling short, and sometimes had the wrong sign.", "The highest power factor is sought among the dopings of 10¹⁷ to 10²¹ per cm³ that give the coefficient the carriers' own sign, and leave the Fermi level within 0.5 eV of the gap.", "Doping only moves the Fermi level in the static crystal's bands, which is crude at 10²¹ per cm³. Phonon drag and polarons are left out, and whether the crystal can be so doped or so heated isn't calculated.", "The remaining notes are on the crystal's structure and ground state.", "The gap of a halide in r²SCAN is typically 25 to 35% too narrow, by our tests."], "caution": "Some of these results are doubtful; see the notes after them.", "structure": {"cell": {"a": 5.01, "c": 13.119}, "sites": [["Mg", "3a", 0, 0, 0], ["Ge", "3b", 0, 0, 0.5], ["F", "18f", 0.0183, 0.4027, 0.2458]], "relaxed_in": "r²SCAN", "starting_structure": "a calculated one, made by putting other elements into a structure from the Materials Project or the Crystallography Open Database and relaxing it with the learned potential PET-OMat"}, "values": {"net_doping_per_cm3": [1e+18, 1e+19, 1e+20, 1e+21], "seebeck_coefficient_microvolt_per_K": {"300 K": [-438, -245, -87, null], "600 K": [-529, -332, -151, -41], "900 K": [-582, -385, -196, -61]}, "seebeck_coefficient_with_scattering_by_density_of_states_microvolt_per_K": {"300 K": [-389, -200, -59, null], "600 K": [-480, -284, -111, -18], "900 K": [-532, -335, -150, -28]}, "seebeck_coefficient_by_axis_microvolt_per_K": {"a": {"300 K": [-438, -245, -87, null], "600 K": [-529, -332, -151, -41], "900 K": [-582, -385, -196, -60]}, "c": {"300 K": [-439, -245, -87, null], "600 K": [-529, -332, -151, -42], "900 K": [-583, -385, -197, -61]}}, "conductivity_over_relaxation_time_1e18_per_ohm_m_s": {"300 K": [0.042, 0.42, 4.1, null], "600 K": [0.041, 0.41, 4.0, 34], "900 K": [0.04, 0.4, 3.9, 33]}, "conductivity_over_relaxation_time_by_axis_1e18_per_ohm_m_s": {"a": {"300 K": [0.041, 0.41, 4.0, null], "600 K": [0.04, 0.4, 3.9, 33], "900 K": [0.039, 0.39, 3.8, 32]}, "c": {"300 K": [0.045, 0.45, 4.4, null], "600 K": [0.044, 0.44, 4.3, 36], "900 K": [0.042, 0.42, 4.2, 36]}}, "fermi_level_above_the_conduction_band_bottom_eV": {"300 K": [-0.07, 0.0, 0.11, null], "600 K": [-0.19, -0.06, 0.09, 0.5], "900 K": [-0.33, -0.15, 0.06, 0.48]}, "conductivity_mass_in_electron_masses": {"300 K": [0.66, 0.67, 0.69, null], "600 K": [0.68, 0.69, 0.7, 0.83], "900 K": [0.7, 0.71, 0.72, 0.84]}, "seebeck_mass_in_electron_masses": {"300 K": [0.65, 0.65, 0.66, null], "600 K": [0.66, 0.66, 0.66, 0.69], "900 K": [0.66, 0.66, 0.67, 0.69]}, "highest_power_factor_over_relaxation_time_1e10_W_per_m_K2_s": {"300 K": 3.3, "600 K": 9.2, "900 K": 16}, "doping_at_that_power_factor_per_cm3": {"300 K": 5e+19, "600 K": 1e+20, "900 K": 2e+20}, "seebeck_coefficient_at_that_power_factor_microvolt_per_K": {"300 K": -129, "600 K": -136, "900 K": -136}, "gap_of_these_bands_eV": 7.19}, "ground_state": {"method": "r²SCAN", "program": "dft", "energy_above_hull_meV_per_atom": 0, "magnetic_order": "none"}, "notes_on_the_results": {"notes": ["The bands have a gap of 7.19 eV, against a gap of 7.20 eV without spin–orbit coupling.", "Within 0.3 eV of their bottom, the conduction bands have minima at Γ (one valley).", "A null Seebeck coefficient at one doping is where the Fermi level would lie over 0.5 eV beyond the gap, which wasn't calculated."]}, "run_times": {"this_property": ["r²SCAN+SOC single point with band energies, 2 runs (8 atoms, 98 k-points): 6 s (bands at 74 k-points) and 10 s (bands at 55 k-points) on 16 vCPUs (Intel Xeon).", "r²SCAN+SOC single point with band energies (8 atoms, 98 k-points, bands at 3 k-points): 9 s on 4 vCPUs (Intel Xeon).", "BoltzTraP2, band interpolation and Boltzmann transport (8 atoms, 10 bands, 104 irreducible k-points): 10 s on 4 vCPUs (AMD EPYC).", "BoltzTraP2, band interpolation and search for valleys (8 atoms, 10 bands, 104 irreducible k-points): 5 s on 4 vCPUs (AMD EPYC).", "Together these used 5.9 vCPU-minutes."]}}